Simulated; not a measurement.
{"formula": "Mg3Se2S", "space_group": "Immm", "property": "Seebeck coefficient against doping and temperature", "of": {"carriers": "holes"}, "method": {"name": "Boltzmann equation at a constant relaxation time, on HSE06's bands with spin–orbit coupling, as our own script fitted them to its levels and r²SCAN's", "program": "The DFT code and BoltzTraP2 26.3.1", "known_error": "In our only tests with gaps over 1 eV in r²SCAN, on three oxides and TiCoSb, whose gaps reach 2.2 eV, it fell short of all 14 measured coefficients, typically by a third."}, "notes": ["BoltzTraP2 interpolated the bands from 299 k-points that symmetry leaves distinct, and misses further points near the edges by about 1 meV.", "Each mass is that of one parabolic band with as many holes and the same conductivity or Seebeck coefficient.", "While one sign of carrier conducts, the coefficient depends on how the relaxation time changes with energy, and not on its length. The second set of values has scattering in proportion to the density of states, which in doped crystals missed measurements by more, nearly always falling short, and sometimes had the wrong sign.", "Doping only moves the Fermi level in the static crystal's bands, which is crude at 10²¹ per cm³. Phonon drag and polarons are left out, and whether the crystal can be so doped or so heated isn't calculated.", "The remaining notes are on the crystal's structure and ground state.", "The gap in r²SCAN is typically 20 to 30% too narrow, by our tests."], "caution": "Some of these results are doubtful; see the notes after them.", "values": {"net_doping_per_cm3": [1e+18, 1e+19, 1e+20, 1e+21], "seebeck_coefficient_microvolt_per_K": {"300 K": [549, 355, 181, 57], "600 K": [659, 461, 269, 109], "900 K": [720, 522, 326, 151]}, "seebeck_coefficient_with_scattering_by_density_of_states_microvolt_per_K": {"300 K": [434, 245, 105, 28], "600 K": [572, 376, 194, 62], "900 K": [643, 445, 254, 94]}, "seebeck_coefficient_by_axis_microvolt_per_K": {"a": {"300 K": [547, 352, 177, 45], "600 K": [645, 447, 254, 88], "900 K": [698, 500, 304, 127]}, "b": {"300 K": [555, 361, 190, 66], "600 K": [675, 478, 286, 123], "900 K": [738, 540, 344, 165]}, "c": {"300 K": [558, 370, 242, 114], "600 K": [769, 572, 380, 181], "900 K": [824, 626, 428, 224]}}, "conductivity_over_relaxation_time_1e18_per_ohm_m_s": {"300 K": [0.038, 0.38, 3.5, 28], "600 K": [0.032, 0.32, 3.1, 26], "900 K": [0.029, 0.28, 2.8, 25]}, "conductivity_over_relaxation_time_by_axis_1e18_per_ohm_m_s": {"a": {"300 K": [0.088, 0.87, 8.0, 54], "600 K": [0.069, 0.69, 6.6, 49], "900 K": [0.057, 0.56, 5.5, 44]}, "b": {"300 K": [0.024, 0.23, 2.2, 21], "600 K": [0.021, 0.21, 2.1, 21], "900 K": [0.021, 0.21, 2.1, 20]}, "c": {"300 K": [0.0036, 0.035, 0.31, 8.0], "600 K": [0.0054, 0.054, 0.57, 9.6], "900 K": [0.0081, 0.081, 0.84, 11]}}, "fermi_level_below_the_valence_band_top_eV": {"300 K": [-0.09, -0.03, 0.04, 0.19], "600 K": [-0.25, -0.13, -0.01, 0.18], "900 K": [-0.44, -0.26, -0.08, 0.15]}, "conductivity_mass_in_electron_masses": {"300 K": [0.73, 0.74, 0.8, 1.0], "600 K": [0.88, 0.88, 0.91, 1.1], "900 K": [0.99, 0.99, 1.0, 1.1]}, "seebeck_mass_in_electron_masses": {"300 K": [1.5, 1.6, 1.8, 1.9], "600 K": [1.8, 1.8, 1.8, 2.0], "900 K": [1.9, 1.9, 1.9, 2.1]}, "highest_power_factor_over_relaxation_time_1e10_W_per_m_K2_s": {"300 K": 12, "600 K": 32, "900 K": 58}, "doping_at_that_power_factor_per_cm3": {"300 K": 2e+20, "600 K": 6e+20, "900 K": 1e+21}, "seebeck_coefficient_at_that_power_factor_microvolt_per_K": {"300 K": 138, "600 K": 137, "900 K": 151}, "gap_of_these_bands_eV": 2.82}, "structure": {"cell": {"a": 3.803, "b": 5.39, "c": 11.43}, "sites": [["Mg", "2a", 0, 0, 0], ["Mg", "4i", 0, 0, 0.3417], ["Se", "4j", 0.5, 0, 0.1672], ["S", "2d", 0.5, 0, 0.5]], "relaxed_in": "r²SCAN", "starting_structure": "a calculated one from the Alexandria database"}, "ground_state": {"method": "r²SCAN", "program": "dft", "energy_above_hull_meV_per_atom": 18, "magnetic_order": "none"}, "notes_on_the_results": {"notes": ["The bands are r²SCAN's, corrected by a fit to HSE06's own levels at 61 k-points. Near the edges the fit misses a point that is left out of it by about 1 meV, on average.", "The bands have a gap of 2.82 eV, against a gap of 2.60 eV in r²SCAN with spin–orbit coupling.", "Within 0.3 eV of their top, the valence bands have maxima at Γ (one valley) and at Γ (one valley, 0.10 eV lower).", "The values without an axis are for grains of all orientations side by side. It can conduct under 5% as well along c as it does at best, so the coefficient there is of little use.", "The highest power factor is sought among the dopings of 10¹⁷ to 10²¹ per cm³ that give the coefficient the carriers' own sign, and leave the Fermi level within 0.5 eV of the gap. At 900 K it is still rising at one of those limits."]}, "run_times": {"this_property": ["r²SCAN+SOC single point with band energies, 3 runs (6 atoms, 72 k-points): from 10 s (bands at 65 k-points) to 13 s (bands at 126 k-points) on 16 vCPUs (AMD EPYC), summing to 35 s.", "r²SCAN+SOC single point with band energies (6 atoms, 72 k-points, bands at 15 k-points): 13 s on 4 vCPUs (AMD EPYC).", "Gaussian-process model of a hybrid's correction to the bands, 3 runs: 1 to 2 s each on 4 vCPUs (AMD EPYC), summing to 4 s.", "HSE06+SOC single point with band energies, 2 runs (6 atoms, 48 k-points, light settings): 34 s (bands at 26 k-points) and 35 s (bands at 20 k-points) on 16 vCPUs (AMD EPYC).", "BoltzTraP2, band interpolation and Boltzmann transport (6 atoms, 6 bands, 299 irreducible k-points): 5 s on 4 vCPUs (AMD EPYC).", "BoltzTraP2, band interpolation and search for valleys (6 atoms, 6 bands, 299 irreducible k-points): 3 s on 4 vCPUs (AMD EPYC).", "Together these used 29 vCPU-minutes."]}}